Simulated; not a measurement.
{"series": "On SnF₄(001), M(CH₃)₃ hands one CH₃ to one Sn atom, and leaves with one of the surface's halogen atoms", "what_changes": "the central atom M", "about": "These values are gathered from the members' own records, and the series may have further members that aren't given here. A pair of members is compared in the methods that have both. The methods disagree on it if two put it in opposite orders, each by more than any stated margin, and it's otherwise too close to tell if one is within that margin. Signs are counted likewise. A percentage is null where the mean size is within the margin. Agreement between methods doesn't show that they're right.", "quantities": [{"quantity": "the barrier from the lowest earlier minimum on the surface to the saddle, in eV", "methods_and_checks": ["A model of a step in thermal atomic layer etching. Materials and reagents are varied systematically, so this pair needn't be a known or workable etch. A star marks what is bound to the surface. Each gas is the one written molecule, though some would condense or form dimers, as those of Al and Ga do strongly. Plane-wave PAW DFT on slabs in the DFT code, with no zero-point terms. A learned potential proposed the structures, r²SCAN+rVV10 converged them, and any other method is a single point on those. This sort missed our check against the temperatures at which chlorosilanes begin to exchange Cl for F on fluoride powders, which tests only an order. Over 14 cases, the path's highest point over the free reagent in r²SCAN+rVV10 put 16 of 22 like pairs (73%) in the measured order, where the mark was 75% and chance gives 50%. No other reagent or sort of surface was tested. Si(CH₃)₄, which doesn't react, lay above SiCl₄ on 5 of the 5 fluorides that have both values, where the mark was 5 of 6. No single step's measured barrier was found. RPBE has no dispersion term, so can put a state that dispersion binds, as it does a large adsorbed molecule, far too high. The methods' agreement is therefore also counted without it. A search with twice the effort and another seed led DFT to a highest saddle or a product over 0.1 eV lower in 8 of 28 repeated cases (by up to 1.19 eV), and to another sort of outcome in 3. On bare oxides alone, it found a lower one in 4 of 7. "], "members": [{"member": "Al", "note": "F* + Al(CH₃)₃ → CH₃* + AlF(CH₃)₂. Al goes to a terminal F of the same Sn atom. The Al–F bond is already made at the path's start, and its forming may have a barrier. The gap all but closes on the way. Its own record lists a doubt.", "r²SCAN+rVV10": 0.29, "HSE06-D3(BJ)": 0.27, "rev-vdW-DF2": 0.44, "RPBE": 0.57}, {"member": "Ga", "note": "F* + Ga(CH₃)₃ → CH₃* + GaF(CH₃)₂. Ga goes to a terminal F of the same Sn atom. The gap all but closes on the way. Its own record lists a doubt.", "r²SCAN+rVV10": 0.41, "HSE06-D3(BJ)": 0.47, "rev-vdW-DF2": 0.53, "RPBE": 0.73}], "agreement": {"margin": 0.03, "all methods but RPBE": {"on_each_member's_sign": {"agree": 2, "disagree": 0}, "on_each_pair's_order": {"agree": 1, "disagree": 0}}, "all methods": {"on_each_member's_sign": {"agree": 2, "disagree": 0}, "on_each_pair's_order": {"agree": 1, "disagree": 0}}, "HSE06-D3(BJ) against r²SCAN+rVV10": {"on_each_member's_sign": {"agree": 2, "disagree": 0}, "on_each_pair's_order": {"agree": 1, "disagree": 0}, "mean_difference": 0.02, "mean_absolute_difference_as_percent_of_the_mean_size": 11.4, "mean_absolute_difference_in_changes_between_members_as_percent_of_their_mean_size": 66.7}, "rev-vdW-DF2 against r²SCAN+rVV10": {"on_each_member's_sign": {"agree": 2, "disagree": 0}, "on_each_pair's_order": {"agree": 1, "disagree": 0}, "mean_difference": 0.135, "mean_absolute_difference_as_percent_of_the_mean_size": 38.6, "mean_absolute_difference_in_changes_between_members_as_percent_of_their_mean_size": 25.0}, "RPBE against r²SCAN+rVV10": {"on_each_member's_sign": {"agree": 2, "disagree": 0}, "on_each_pair's_order": {"agree": 1, "disagree": 0}, "mean_difference": 0.3, "mean_absolute_difference_as_percent_of_the_mean_size": 85.7, "mean_absolute_difference_in_changes_between_members_as_percent_of_their_mean_size": 33.3}}}, {"quantity": "the largest rise on the whole way from the reactants to the products, any desorption included, in eV", "methods_and_checks": ["A model of a step in thermal atomic layer etching. Materials and reagents are varied systematically, so this pair needn't be a known or workable etch. A star marks what is bound to the surface. Each gas is the one written molecule, though some would condense or form dimers, as those of Al and Ga do strongly. Plane-wave PAW DFT on slabs in the DFT code, with no zero-point terms. A learned potential proposed the structures, r²SCAN+rVV10 converged them, and any other method is a single point on those. This sort missed our check against the temperatures at which chlorosilanes begin to exchange Cl for F on fluoride powders, which tests only an order. Over 14 cases, the path's highest point over the free reagent in r²SCAN+rVV10 put 16 of 22 like pairs (73%) in the measured order, where the mark was 75% and chance gives 50%. No other reagent or sort of surface was tested. Si(CH₃)₄, which doesn't react, lay above SiCl₄ on 5 of the 5 fluorides that have both values, where the mark was 5 of 6. No single step's measured barrier was found. RPBE has no dispersion term, so can put a state that dispersion binds, as it does a large adsorbed molecule, far too high. The methods' agreement is therefore also counted without it. A search with twice the effort and another seed led DFT to a highest saddle or a product over 0.1 eV lower in 8 of 28 repeated cases (by up to 1.19 eV), and to another sort of outcome in 3. On bare oxides alone, it found a lower one in 4 of 7. "], "members": [{"member": "Al", "note": "F* + Al(CH₃)₃ → CH₃* + AlF(CH₃)₂. Al goes to a terminal F of the same Sn atom. The Al–F bond is already made at the path's start, and its forming may have a barrier. The gap all but closes on the way. Its own record lists a doubt.", "r²SCAN+rVV10": 1.09, "HSE06-D3(BJ)": 0.91, "rev-vdW-DF2": 0.9, "RPBE": 0.83}, {"member": "Ga", "note": "F* + Ga(CH₃)₃ → CH₃* + GaF(CH₃)₂. Ga goes to a terminal F of the same Sn atom. The gap all but closes on the way. In r²SCAN+rVV10 it is the leaving molecule's desorption (with any later settling of the surface), after the exchange, from the most strongly bound state that a separate search found, into which no path was calculated. Along the path alone it's 1.09 eV. Its own record lists a doubt.", "r²SCAN+rVV10": 1.33, "HSE06-D3(BJ)": 1.05, "rev-vdW-DF2": 1.11, "RPBE": 1.15}], "agreement": {"margin": 0.03, "all methods but RPBE": {"on_each_member's_sign": {"agree": 2, "disagree": 0}, "on_each_pair's_order": {"agree": 1, "disagree": 0}}, "all methods": {"on_each_member's_sign": {"agree": 2, "disagree": 0}, "on_each_pair's_order": {"agree": 1, "disagree": 0}}, "HSE06-D3(BJ) against r²SCAN+rVV10": {"on_each_member's_sign": {"agree": 2, "disagree": 0}, "on_each_pair's_order": {"agree": 1, "disagree": 0}, "mean_difference": -0.23, "mean_absolute_difference_as_percent_of_the_mean_size": 19.0, "mean_absolute_difference_in_changes_between_members_as_percent_of_their_mean_size": 41.7}, "rev-vdW-DF2 against r²SCAN+rVV10": {"on_each_member's_sign": {"agree": 2, "disagree": 0}, "on_each_pair's_order": {"agree": 1, "disagree": 0}, "mean_difference": -0.205, "mean_absolute_difference_as_percent_of_the_mean_size": 16.9, "mean_absolute_difference_in_changes_between_members_as_percent_of_their_mean_size": 12.5}, "RPBE against r²SCAN+rVV10": {"on_each_member's_sign": {"agree": 2, "disagree": 0}, "on_each_pair's_order": {"agree": 1, "disagree": 0}, "mean_difference": -0.22, "mean_absolute_difference_as_percent_of_the_mean_size": 18.2, "mean_absolute_difference_in_changes_between_members_as_percent_of_their_mean_size": 33.3}}}, {"quantity": "the saddle's energy from the gas, in eV", "methods_and_checks": ["A model of a step in thermal atomic layer etching. Materials and reagents are varied systematically, so this pair needn't be a known or workable etch. A star marks what is bound to the surface. Each gas is the one written molecule, though some would condense or form dimers, as those of Al and Ga do strongly. Plane-wave PAW DFT on slabs in the DFT code, with no zero-point terms. A learned potential proposed the structures, r²SCAN+rVV10 converged them, and any other method is a single point on those. This sort missed our check against the temperatures at which chlorosilanes begin to exchange Cl for F on fluoride powders, which tests only an order. Over 14 cases, the path's highest point over the free reagent in r²SCAN+rVV10 put 16 of 22 like pairs (73%) in the measured order, where the mark was 75% and chance gives 50%. No other reagent or sort of surface was tested. Si(CH₃)₄, which doesn't react, lay above SiCl₄ on 5 of the 5 fluorides that have both values, where the mark was 5 of 6. No single step's measured barrier was found. RPBE has no dispersion term, so can put a state that dispersion binds, as it does a large adsorbed molecule, far too high. The methods' agreement is therefore also counted without it. A search with twice the effort and another seed led DFT to a highest saddle or a product over 0.1 eV lower in 8 of 28 repeated cases (by up to 1.19 eV), and to another sort of outcome in 3. On bare oxides alone, it found a lower one in 4 of 7. "], "members": [{"member": "Al", "note": "F* + Al(CH₃)₃ → CH₃* + AlF(CH₃)₂. Al goes to a terminal F of the same Sn atom. The Al–F bond is already made at the path's start, and its forming may have a barrier. The gap all but closes on the way. Its own record lists a doubt.", "r²SCAN+rVV10": -0.46, "HSE06-D3(BJ)": -0.24, "rev-vdW-DF2": -0.24, "RPBE": 0.83}, {"member": "Ga", "note": "F* + Ga(CH₃)₃ → CH₃* + GaF(CH₃)₂. Ga goes to a terminal F of the same Sn atom. The gap all but closes on the way. Its own record lists a doubt.", "r²SCAN+rVV10": -0.15, "HSE06-D3(BJ)": 0.1, "rev-vdW-DF2": 0.08, "RPBE": 1.15}], "agreement": {"margin": 0.03, "all methods but RPBE": {"on_each_member's_sign": {"agree": 1, "disagree": 1}, "on_each_pair's_order": {"agree": 1, "disagree": 0}}, "all methods": {"on_each_member's_sign": {"agree": 0, "disagree": 2}, "on_each_pair's_order": {"agree": 1, "disagree": 0}}, "HSE06-D3(BJ) against r²SCAN+rVV10": {"on_each_member's_sign": {"agree": 1, "disagree": 1}, "on_each_pair's_order": {"agree": 1, "disagree": 0}, "mean_difference": 0.235, "mean_absolute_difference_as_percent_of_the_mean_size": 77.0, "mean_absolute_difference_in_changes_between_members_as_percent_of_their_mean_size": 9.7}, "rev-vdW-DF2 against r²SCAN+rVV10": {"on_each_member's_sign": {"agree": 1, "disagree": 1}, "on_each_pair's_order": {"agree": 1, "disagree": 0}, "mean_difference": 0.225, "mean_absolute_difference_as_percent_of_the_mean_size": 73.8, "mean_absolute_difference_in_changes_between_members_as_percent_of_their_mean_size": 3.2}, "RPBE against r²SCAN+rVV10": {"on_each_member's_sign": {"agree": 0, "disagree": 2}, "on_each_pair's_order": {"agree": 1, "disagree": 0}, "mean_difference": 1.29, "mean_absolute_difference_as_percent_of_the_mean_size": 424.6, "mean_absolute_difference_in_changes_between_members_as_percent_of_their_mean_size": 3.2}}}, {"quantity": "the adsorption energy, in eV", "methods_and_checks": ["A model of a step in thermal atomic layer etching. Materials and reagents are varied systematically, so this pair needn't be a known or workable etch. A star marks what is bound to the surface. Each gas is the one written molecule, though some would condense or form dimers, as those of Al and Ga do strongly. Plane-wave PAW DFT on slabs in the DFT code, with no zero-point terms. A learned potential proposed the structures, r²SCAN+rVV10 converged them, and any other method is a single point on those. This sort missed our check against the temperatures at which chlorosilanes begin to exchange Cl for F on fluoride powders, which tests only an order. Over 14 cases, the path's highest point over the free reagent in r²SCAN+rVV10 put 16 of 22 like pairs (73%) in the measured order, where the mark was 75% and chance gives 50%. No other reagent or sort of surface was tested. Si(CH₃)₄, which doesn't react, lay above SiCl₄ on 5 of the 5 fluorides that have both values, where the mark was 5 of 6. No single step's measured barrier was found. RPBE has no dispersion term, so can put a state that dispersion binds, as it does a large adsorbed molecule, far too high. The methods' agreement is therefore also counted without it. A search with twice the effort and another seed led DFT to a highest saddle or a product over 0.1 eV lower in 8 of 28 repeated cases (by up to 1.19 eV), and to another sort of outcome in 3. On bare oxides alone, it found a lower one in 4 of 7. "], "members": [{"member": "Al", "note": "F* + Al(CH₃)₃ → CH₃* + AlF(CH₃)₂. The gas is bound as an adduct, by its Al to the surface's F. The gap all but closes on the way. Its own record lists a doubt.", "r²SCAN+rVV10": -0.76, "HSE06-D3(BJ)": -0.5, "rev-vdW-DF2": -0.67, "RPBE": 0.26}, {"member": "Ga", "note": "F* + Ga(CH₃)₃ → CH₃* + GaF(CH₃)₂. The gap all but closes on the way. Its own record lists a doubt.", "r²SCAN+rVV10": -0.56, "HSE06-D3(BJ)": -0.37, "rev-vdW-DF2": -0.45, "RPBE": 0.42}], "agreement": {"margin": 0.03, "all methods but RPBE": {"on_each_member's_sign": {"agree": 2, "disagree": 0}, "on_each_pair's_order": {"agree": 1, "disagree": 0}}, "all methods": {"on_each_member's_sign": {"agree": 0, "disagree": 2}, "on_each_pair's_order": {"agree": 1, "disagree": 0}}, "HSE06-D3(BJ) against r²SCAN+rVV10": {"on_each_member's_sign": {"agree": 2, "disagree": 0}, "on_each_pair's_order": {"agree": 1, "disagree": 0}, "mean_difference": 0.225, "mean_absolute_difference_as_percent_of_the_mean_size": 34.1, "mean_absolute_difference_in_changes_between_members_as_percent_of_their_mean_size": 35.0}, "rev-vdW-DF2 against r²SCAN+rVV10": {"on_each_member's_sign": {"agree": 2, "disagree": 0}, "on_each_pair's_order": {"agree": 1, "disagree": 0}, "mean_difference": 0.1, "mean_absolute_difference_as_percent_of_the_mean_size": 15.2, "mean_absolute_difference_in_changes_between_members_as_percent_of_their_mean_size": 10.0}, "RPBE against r²SCAN+rVV10": {"on_each_member's_sign": {"agree": 0, "disagree": 2}, "on_each_pair's_order": {"agree": 1, "disagree": 0}, "mean_difference": 1.0, "mean_absolute_difference_as_percent_of_the_mean_size": 151.5, "mean_absolute_difference_in_changes_between_members_as_percent_of_their_mean_size": 20.0}}}, {"quantity": "the reaction energy, in eV", "methods_and_checks": ["A model of a step in thermal atomic layer etching. Materials and reagents are varied systematically, so this pair needn't be a known or workable etch. A star marks what is bound to the surface. Each gas is the one written molecule, though some would condense or form dimers, as those of Al and Ga do strongly. Plane-wave PAW DFT on slabs in the DFT code, with no zero-point terms. A learned potential proposed the structures, r²SCAN+rVV10 converged them, and any other method is a single point on those. This sort missed our check against the temperatures at which chlorosilanes begin to exchange Cl for F on fluoride powders, which tests only an order. Over 14 cases, the path's highest point over the free reagent in r²SCAN+rVV10 put 16 of 22 like pairs (73%) in the measured order, where the mark was 75% and chance gives 50%. No other reagent or sort of surface was tested. Si(CH₃)₄, which doesn't react, lay above SiCl₄ on 5 of the 5 fluorides that have both values, where the mark was 5 of 6. No single step's measured barrier was found. RPBE has no dispersion term, so can put a state that dispersion binds, as it does a large adsorbed molecule, far too high. The methods' agreement is therefore also counted without it. A search with twice the effort and another seed led DFT to a highest saddle or a product over 0.1 eV lower in 8 of 28 repeated cases (by up to 1.19 eV), and to another sort of outcome in 3. On bare oxides alone, it found a lower one in 4 of 7. "], "members": [{"member": "Al", "note": "F* + Al(CH₃)₃ → CH₃* + AlF(CH₃)₂. The gap all but closes on the way. Its own record lists a doubt.", "r²SCAN+rVV10": -2.0, "HSE06-D3(BJ)": -2.07, "rev-vdW-DF2": -2.07, "RPBE": -1.84}, {"member": "Ga", "note": "F* + Ga(CH₃)₃ → CH₃* + GaF(CH₃)₂. The gap all but closes on the way. Its own record lists a doubt.", "r²SCAN+rVV10": -1.24, "HSE06-D3(BJ)": -1.31, "rev-vdW-DF2": -1.33, "RPBE": -1.14}], "agreement": {"margin": 0.03, "all methods but RPBE": {"on_each_member's_sign": {"agree": 2, "disagree": 0}, "on_each_pair's_order": {"agree": 1, "disagree": 0}}, "all methods": {"on_each_member's_sign": {"agree": 2, "disagree": 0}, "on_each_pair's_order": {"agree": 1, "disagree": 0}}, "HSE06-D3(BJ) against r²SCAN+rVV10": {"on_each_member's_sign": {"agree": 2, "disagree": 0}, "on_each_pair's_order": {"agree": 1, "disagree": 0}, "mean_difference": -0.07, "mean_absolute_difference_as_percent_of_the_mean_size": 4.3, "mean_absolute_difference_in_changes_between_members_as_percent_of_their_mean_size": 0.0}, "rev-vdW-DF2 against r²SCAN+rVV10": {"on_each_member's_sign": {"agree": 2, "disagree": 0}, "on_each_pair's_order": {"agree": 1, "disagree": 0}, "mean_difference": -0.08, "mean_absolute_difference_as_percent_of_the_mean_size": 4.9, "mean_absolute_difference_in_changes_between_members_as_percent_of_their_mean_size": 2.6}, "RPBE against r²SCAN+rVV10": {"on_each_member's_sign": {"agree": 2, "disagree": 0}, "on_each_pair's_order": {"agree": 1, "disagree": 0}, "mean_difference": 0.13, "mean_absolute_difference_as_percent_of_the_mean_size": 8.0, "mean_absolute_difference_in_changes_between_members_as_percent_of_their_mean_size": 7.9}}}]}